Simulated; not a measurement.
{"formula": "U2ClF6", "space_group": "C2/m", "property": "band gap", "method": {"name": "HSE06, without phonons or spin–orbit coupling", "program": "dft", "known_error": "We have no test on such magnets, and in our tests on four magnetic dioxides of actinides HSE06 missed the measured gap by 0.3 eV on average."}, "notes": ["The least direct gap is taken within one spin.", "HSE06's band edges were sought on its k-mesh, at points where the ground state's bands lie at or near their edges, and where its own levels pointed to a narrower gap. So a place that symmetry doesn't fix is usually taken from those bands, and is only rough.", "Spin–orbit coupling, which is left out, splits a partly filled f shell, and may change this gap markedly.", "Coordinates of k are in the reciprocal axes of the conventional cell.", "The remaining notes are on the crystal's structure and ground state.", "The ground state's moments on uranium are the spins alone, without the orbital moments that spin–orbit coupling brings. The real moments on uranium, and their order, may be quite different, or they may vanish.", "An order of f orbitals can distort a crystal far more here than it really does.", "r²SCAN+U can choose the wrong magnetic order, or give one to a crystal that really has none."], "caution": "The crystal's structure or ground state is in some doubt; see the notes after the results.", "structure": {"cell": {"a": 8.323, "b": 9.424, "c": 4.189, "beta": 118.75}, "sites": [["U", "4g", 0, 0.2912, 0], ["Cl", "2a", 0, 0, 0], ["F", "4i", 0.3355, 0, 0.8045], ["F", "8j", 0.1671, 0.2828, 0.6715]], "relaxed_in": "r²SCAN+U (U = 1 eV on uranium)", "starting_structure": "a calculated one from the Alexandria database"}, "values": {"band_gap_eV": 0.2, "gap_type": "indirect", "valence_top_at": "near k = (0.57, 0, 0.01)", "conduction_bottom_at": "zone-boundary point k = (1, 0, −0.5)", "least_direct_gap_eV": 0.26, "least_direct_gap_at": "near k = (0.28, 1, −0.33)", "band_gap_with_spin_orbit_eV": null, "sizes_of_the_largest_moments_within_atomic_spheres_μB": {"U": 2.12}}, "ground_state": {"method": "r²SCAN+U", "program": "dft", "energy_above_hull_meV_per_atom": 28, "band_gap_eV": 0.06, "band_gap_with_spin_orbit_eV": 0.06, "magnetic_order": "ferromagnetic", "kind_of_order_is_decided_in_this_method": false}, "notes_on_the_results": {"notes": ["Both edges belong to the majority spin.", "HSE06 with spin–orbit coupling isn't set up here for magnets. The change that the coupling makes in r²SCAN+U would leave a gap of 0.21 eV, but what it does to this partly filled shell there needn't hold in HSE06.", "The remaining notes are on the crystal's structure and ground state.", "The crystal's relaxation began in space group Immm with 9 atoms in the primitive cell, and didn't keep that symmetry.", "The magnetic order is undecided, since the lowest states are too close to rank with confidence."]}, "run_times": {"this_property": ["HSE06 single point with band energies, 3 runs (9 atoms, 45 k-points, spin-polarised): from 2.5 min (bands at 9 k-points) to 10 min (bands at 13 k-points) on 16 vCPUs (Intel Xeon), summing to 18 min.", "PBEsol+U single point, 2 runs (9 atoms, 18 k-points, spin-polarised): 12 to 18 s each on 4 vCPUs (Intel Xeon).", "PBEsol+U search for the lowest filling of the orbitals (9 atoms, 18 k-points, spin-polarised, light settings): 74 s on 4 vCPUs (Intel Xeon).", "Together these used 4.8 vCPU-hours."]}}